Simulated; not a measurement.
{"title": "S in place of C, by its depth in H-covered 4H-SiC(0001)", "sort": "surface segregation", "process": "epitaxy on 4H-SiC from the vapour, or its doping, pretreatment or contamination", "equation": "S (deep) + C (shallow) → S (shallow) + C (deep)", "surface": "H-covered 4H-SiC(0001): the face that ends in Si. Each dangling bond bears H.", "series": [{"series": "surface segregation, as the dopant changes (its sublattice: C sites; crystal: 4H-SiC; face: (0001); cover: H)", "what_changes": "the dopant", "here": "S"}, {"series": "surface segregation, as the face changes (dopant: S; its sublattice: C sites; crystal: 4H-SiC; cover: H)", "what_changes": "the face", "here": "(0001)"}], "method": {"slab": "The slab has 10 atomic layers, and was built at the bulk's r²SCAN+rVV10 lattice constants. Its lowest two layers are held, as is the underside's ending of H. The top's reconstruction and cover were chosen, and weren't tested against others. The dopant was relaxed from the lattice's sites, and from those with four neighbours in the lattice also with one bond stretched. No other form, such as an interstitial, was searched for. For this record DFT relaxed all but the 36 held atoms of the slab's 144 (Si₆₀C₅₉H₂₄S), in a periodic cell of 10.65 by 10.65 Å at 120° (0.98 nm²) that is 25 Å high.", "dft": "Plane-wave PAW DFT in our DFT code, with a cutoff of 510 eV (around which the plane waves fade out), a 2×2 mesh of k-points shifted from Γ by 0.5 and 0.5 of a step, Gaussian smearing of 0.02 eV and a dipole correction. Structures were converged on r²SCAN+rVV10's own forces, to 0.03 eV/Å unless a doubt says otherwise, by our optimiser, in which a learned potential only chooses the next point. Each energy is then a single point with a search for lower electronic states, magnetic ones included. The values in HSE06-D3(BJ), rev-vdW-DF2 and RPBE are such single points on r²SCAN+rVV10's structures, and not those methods' own minima or saddles. RPBE has no dispersion term, so can put a state that dispersion binds, as it does a large adsorbed molecule, far too high.", "search": "Each slab was relaxed by DFT from the built lattice, with no search for rebuilt forms, so a lower form may exist."}, "known_errors": ["This sort of step missed our check against measurements. Against 6 measured segregation enthalpies on Si(001) and Ge(001), r²SCAN+rVV10 was off by 0.29 eV on average (53% of their mean size), and too low in 4. On the same structures the error was 0.30 eV (53%) in HSE06-D3(BJ), 0.26 eV (47%) in rev-vdW-DF2, 0.28 eV (51%) in RPBE. Of 9 differences over 0.3 eV between those cases, r²SCAN+rVV10 had the right sign in 8, and was off by 0.39 eV (72%) on average. The references are all one laboratory's, from growth that may not have reached equilibrium, and no compound was checked.", "On our structures, mostly of non-metals, VASP's single points repeated 133 of r²SCAN+rVV10's barriers to 0.008 eV on average (1% of their mean size), and 159 reaction energies to 0.012 eV (1%). A finer k-mesh moved such values by under 0.01 eV on average (under 1%), and by 0.17 eV at most.", "Segregation energies can depend more on the k-mesh than that average, where the dopant gives a carrier. A dopant can also give its carrier to the surface's own states, and its energy then needn't have levelled off by the deep reference's layer.", "Energies are electronic ones, extrapolated to no smearing, with no zero-point, thermal or entropy terms and no spin–orbit coupling. They hold for this slab and coverage, and the slab's size wasn't varied for this case."], "values": [{"quantity": "segregation energy to the second atomic layer", "definition": "The neutral slab's energy with the S atom there, less that with it in the sixth atomic layer, so it's negative where the shallower site is favoured. There is one S atom to 98 Å² of the face, so neither state is the dilute bulk's. The polytype's hexagonal and cubic sites alternate with depth, so a value may include their difference.", "eV": {"r²SCAN+rVV10": -0.67, "HSE06-D3(BJ)": -0.6, "rev-vdW-DF2": -0.58, "RPBE": -0.58}, "agreement": "The slab's 3 methods with dispersion agree on the sign, and span 0.09 eV, or 13% of r²SCAN+rVV10's value. RPBE, without dispersion, has the same sign as r²SCAN+rVV10."}, {"quantity": "segregation energy to the fourth atomic layer", "definition": "As for the value before, at this site.", "eV": {"r²SCAN+rVV10": -0.2, "HSE06-D3(BJ)": -0.17, "rev-vdW-DF2": -0.12, "RPBE": -0.14}, "agreement": "The slab's 3 methods with dispersion agree on the sign, and span 0.08 eV, or 40% of r²SCAN+rVV10's value. RPBE, without dispersion, has the same sign as r²SCAN+rVV10."}], "states": {"about": "All of these are r²SCAN+rVV10's, unless a key names another method. An atom's number is its place in the cell, and a bonded neighbour is any atom within about 1.3 times the sum of the covalent radii, which at a saddle can be a mere contact. Bader's charges are left out where their basins were doubtful, and on a slab with covalent bonds between like atoms, where their signs can mislead. Löwdin's are on another scale, and are too positive by the electrons that their orbitals miss, as their mean shows. A slab's gap and edges are those of the whole thin slab at its k-points, surface states and underside included, so they aren't the material's own. Those points omit Γ, so they can overstate even the slab's gap, and serve only to compare states. The dipole is the whole cell's, and is positive where its positive end is on top.", "each": [{"state": "S in the second atomic layer", "formula": "Si₆₀C₅₉H₂₄S", "forms_relaxed_by_dft": 2, "bonded_neighbours_Å": {"S15": "Si3 2.16, Si5 2.16, Si27 2.20, Si1 2.67"}, "loewdin_charges_e": {"S15": -0.08, "mean of all atoms": 0.04}, "gap_eV": {"r²SCAN+rVV10": 1.06, "HSE06-D3(BJ)": 1.4}, "band_edges_from_the_vacuum_eV": {"r²SCAN+rVV10": {"highest_filled": -4.23, "lowest_empty": -3.17}, "HSE06-D3(BJ)": {"highest_filled": -4.38, "lowest_empty": -2.97}}, "dipole_e_Å": -1.09, "positions_Å": "Si1 2.18 -0.69 18.25; Si3 -1.15 1.53 17.86; Si5 1.91 3.30 17.86; S15 0.93 1.46 17.28; Si27 0.88 1.55 15.08"}, {"state": "S in the fourth atomic layer", "formula": "Si₆₀C₅₉H₂₄S", "forms_relaxed_by_dft": 2, "bonded_neighbours_Å": {"S39": "Si51 2.16, Si25 2.17, Si30 2.17, Si27 2.49"}, "loewdin_charges_e": {"S39": -0.08, "mean of all atoms": 0.04}, "gap_eV": {"r²SCAN+rVV10": 0.64, "HSE06-D3(BJ)": 0.92}, "band_edges_from_the_vacuum_eV": {"r²SCAN+rVV10": {"highest_filled": -4.12, "lowest_empty": -3.48}, "HSE06-D3(BJ)": {"highest_filled": -4.19, "lowest_empty": -3.27}}, "dipole_e_Å": -1.23, "positions_Å": "Si25 3.67 -0.21 15.37; Si27 0.25 1.54 15.55; Si30 3.67 3.29 15.37; S39 2.59 1.54 14.70; Si51 2.66 1.54 12.53"}, {"state": "S in the sixth atomic layer", "formula": "Si₆₀C₅₉H₂₄S", "forms_relaxed_by_dft": 2, "bonded_neighbours_Å": {"S63": "Si75 2.15, Si51 2.17, Si53 2.17, Si49 2.48"}, "loewdin_charges_e": {"S63": -0.08, "mean of all atoms": 0.04}, "gap_eV": {"r²SCAN+rVV10": 0.76, "HSE06-D3(BJ)": 1.03}, "band_edges_from_the_vacuum_eV": {"r²SCAN+rVV10": {"highest_filled": -3.84, "lowest_empty": -3.08}, "HSE06-D3(BJ)": {"highest_filled": -3.89, "lowest_empty": -2.85}}, "dipole_e_Å": -1.09, "positions_Å": "Si49 -0.32 -0.56 12.96; Si51 2.90 1.53 12.85; Si53 -0.13 3.28 12.85; S63 0.85 1.47 12.16; Si75 0.89 1.54 10.01"}]}, "run_times": ["r²SCAN+rVV10 relaxation in our DFT code, with the learned potential PET-MAD choosing the steps, 7 runs (144 atoms): 154 to 928 s each on 16 vCPUs (AMD EPYC, Intel Xeon).", "r²SCAN+rVV10 single point in our DFT code, with a search for lower electronic states, 7 runs (144 atoms): 63 to 740 s each on 16 vCPUs (AMD EPYC, Intel Xeon).", "rev-vdW-DF2 single point in our DFT code, with a search for lower electronic states, 3 runs (144 atoms): 79 to 194 s each on 16 vCPUs (AMD EPYC, Intel Xeon).", "RPBE single point in our DFT code, with a search for lower electronic states, 3 runs (144 atoms): 73 to 133 s each on 16 vCPUs (AMD EPYC, Intel Xeon).", "HSE06-D3(BJ) single point in our DFT code, with a search for lower electronic states, 3 runs (144 atoms): 615 to 1,085 s each on 16 vCPUs (Intel Xeon)."]}